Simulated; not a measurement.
{"formula": "Ca2MgAg4Al3", "space_group": "P-4m2", "property": "relaxed structure and formation energy", "method": {"name": "r²SCAN", "program": "dft", "known_error": "On alloys and other crystals with few anions or none in our tests, it missed measured formation enthalpies by 0.05 eV per atom and volumes by 1.5% on average. Its competing phases and elements may have used any of our builds. Put on one zero, their energies agreed within 0.13 meV per atom in nine of ten, but about one magnetic run in fifty ended in another state."}, "notes": ["The hull is built from a list of measured and predicted phases of these elements, in the same method. Most of those were relaxed by a learned potential and then loosely by DFT, which in a few left the potential's cell as it was.", "In our tests the cohesive energies of 22 transition metals missed by 0.4 eV per atom on average, and a compound carries its elements' errors in proportion.", "The states at the Fermi level are averaged over about 0.1 eV.", "A label such as Ag1 counts that element's sites, in the structure's order.", "The formation energy is relative to fcc Ca, hcp Mg, fcc Ag and fcc Al.", "Our list of phases has no other structure of this formula, so none was compared."], "structure": {"cell": {"a": 4.41, "c": 10.982}, "sites": [["Ca", "2g", 0, 0.5, 0.2604], ["Mg", "1a", 0, 0, 0], ["Ag", "1c", 0.5, 0.5, 0.5], ["Ag", "1d", 0, 0, 0.5], ["Ag", "2g", 0, 0.5, 0.8577], ["Al", "1b", 0.5, 0.5, 0], ["Al", "2g", 0, 0.5, 0.6262]], "relaxed_in": "r²SCAN", "before_relaxation": {"source": "a calculated one from the Alexandria database", "space_group": "P-4m2", "cell": {"a": 4.281, "c": 11.814}, "sites": [["Ca", "2g", 0, 0.5, 0.2564], ["Mg", "1a", 0, 0, 0], ["Ag", "1c", 0.5, 0.5, 0.5], ["Ag", "1d", 0, 0, 0.5], ["Ag", "2g", 0, 0.5, 0.853], ["Al", "1b", 0.5, 0.5, 0], ["Al", "2g", 0, 0.5, 0.6339]]}}, "values": {"formation_energy_eV_per_atom": -0.232, "energy_above_hull_meV_per_atom": 63, "cohesive_energy_eV_per_atom": 3.05, "band_gap_eV": 0.0, "states_at_fermi_level_per_eV_per_atom": 0.47, "unenhanced_sommerfeld_coefficient_mJ_per_K2_per_mol_of_atoms": 1.11, "density_g_per_cm3": 4.8, "volume_Å3_per_atom": 21.36, "magnetic_order": "none", "dimensions_of_bonding": 3, "is_polar": false, "nearest_neighbours_Å": {"Ag–Al": 2.54, "Mg–Ag": 2.7, "Ca–Al": 3.36}, "neighbours": {"Ca": "6 Al (4 at 3.36 and 2 at 3.61 Å), 8 Ag (4 at 3.38 and 4 at 3.43 Å) and 2 Mg at 3.61 Å", "Mg": "4 Ag at 2.70 Å, 4 Al at 3.12 Å and 4 Ca at 3.61 Å [distorted cuboctahedron]", "Ag1 and Ag2": "4 Al at 2.60 Å, 4 Ag at 3.12 Å and 4 Ca at 3.43 Å [distorted cuboctahedron]", "Ag3": "3 Al (1 at 2.54 and 2 at 2.70 Å), 2 Mg at 2.70 Å and 4 Ca at 3.38 Å", "Al1": "4 Ag at 2.70 Å, 4 Mg at 3.12 Å and 4 Ca at 3.61 Å [distorted cuboctahedron]", "Al2": "5 Ag (1 at 2.54 and 4 at 2.60 Å) and 4 Ca at 3.36 Å"}, "lowest_mixture_of_other_formulas": [{"formula": "CaAg2Al3", "space_group": "P6/mmm", "share_of_atoms": 0.4, "formation_energy_eV_per_atom": -0.302, "structure_is_from": "Alexandria"}, {"formula": "Ca2Ag3Al", "space_group": "P6_3/mmc", "share_of_atoms": 0.3, "formation_energy_eV_per_atom": -0.317, "structure_is_from": "Alexandria"}, {"formula": "MgAg", "space_group": "Pm-3m", "share_of_atoms": 0.2, "formation_energy_eV_per_atom": -0.211, "structure_is_from": "the Materials Project"}, {"formula": "Ca2AgAl3", "space_group": "P6_3/mmc", "share_of_atoms": 0.1, "formation_energy_eV_per_atom": -0.367, "structure_is_from": "Alexandria"}], "energy_above_that_mixture_meV_per_atom": 63}, "notes_on_the_results": {"notes": ["DFT reaches this structure both by itself and after a learned potential has taken the relaxation's first steps. No distortion of lower symmetry was looked for, except any that an order of spins or orbitals brings, so the crystal may be unstable against one.", "No lower state came from starting with parallel spins."]}, "run_times": {"relaxation_and_ground_state": ["The learned potential PET-MAD, first guess at the structure, which DFT may not use (10 atoms): 10 s on 4 vCPUs (AMD EPYC).", "r²SCAN single point, 6 runs (10 atoms): from 10 s (144 k-points, light settings) to 18 s (384 k-points) on 4 vCPUs (AMD EPYC), summing to 82 s.", "r²SCAN relaxation (10 atoms, 196 k-points, 4 steps): 8 s on 16 vCPUs (AMD EPYC).", "r²SCAN relaxation, 2 runs (10 atoms): 9 s (72 k-points, 3 steps) and 16 s (100 k-points, 7 steps) on 4 vCPUs (AMD EPYC).", "r²SCAN single point with band energies (10 atoms, 200 k-points, bands at 121 k-points): 14 s on 16 vCPUs (AMD EPYC).", "Together these used 14 vCPU-minutes."]}}